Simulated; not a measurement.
{"formula": "AgPd2S3", "space_group": "P-3m1", "property": "Bader charges", "method": {"name": "r²SCAN, with Bader's analysis of the density", "program": "our DFT code", "known_error": "In our tests on over 100 crystals, our DFT code's and VASP's mean charges of an element differed by 0.01 e in the median, and by about 0.3 e at most, in perchlorates, where our DFT code's match a calculation with all the electrons."}, "notes": ["Sites are numbered by element in the order of the structure's list, and are given only where an element's atoms differ by 0.05 e or more.", "A Bader charge is not an oxidation state: in a salt it's usually smaller, and in an alloy it also counts how the atoms share the space.", "Our own script averages the atoms' charges, and gives any maximum of the density on a bond between two like atoms of a non-metal or metalloid to those atoms.", "The remaining notes are on the crystal's structure and ground state.", "r²SCAN puts Cu's and Ag's filled d levels too high, so such a compound's gap is typically 0.6 to 1.1 eV too narrow, and can close."], "structure": {"cell": {"a": 7.032, "c": 5.161}, "sites": [["Ag", "2d", "1/3", "2/3", 0.3837], ["Pd", "1a", 0, 0, 0], ["Pd", "3e", 0.5, 0, 0], ["S", "6i", 0.173, 0.827, 0.7654]], "relaxed_in": "r²SCAN", "starting_structure": "a calculated one from the Alexandria database"}, "values": {"mean_charges_e": {"Ag": 0.43, "Pd": 0.4, "S": -0.41}, "charges_of_unlike_sites_e": {"Pd1": 0.59, "Pd2": 0.34}, "mean_basin_volumes_Å3": {"Ag": 19.3, "Pd": 15.5, "S": 20.1}}, "ground_state": {"method": "r²SCAN", "program": "our DFT code", "energy_above_hull_meV_per_atom": 29, "magnetic_order": "none"}, "run_times": {"this_property": ["Our DFT code, r²SCAN single point with Bader charges (12 atoms, 189 k-points): 15 s on 4 vCPUs (AMD EPYC)."]}}